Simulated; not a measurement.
{"formula": "Ca2Pt4Ge3", "space_group": "Cmce", "property": "Bader charges", "method": {"name": "r²SCAN, with Bader's analysis of the density", "program": "our DFT code", "known_error": "In our tests on over 100 crystals, our DFT code's and VASP's mean charges of an element differed by 0.01 e in the median, and by about 0.3 e at most, in perchlorates, where our DFT code's match a calculation with all the electrons."}, "notes": ["Sites are numbered by element in the order of the structure's list, and are given only where an element's atoms differ by 0.05 e or more.", "A Bader charge is not an oxidation state: in a salt it's usually smaller, and in an alloy it also counts how the atoms share the space.", "Our own script averages the atoms' charges, and gives any maximum of the density on a bond between two like atoms of a non-metal or metalloid to those atoms.", "Electrons between the atoms, as in an electride, count as an atom's unless the density has a maximum there.", "The values leave out spin–orbit coupling."], "structure": {"cell": {"a": 5.734, "b": 15.266, "c": 7.364}, "sites": [["Ca", "8f", 0, 0.1016, 0.4037], ["Pt", "8e", 0.25, 0.4318, 0.25], ["Pt", "8f", 0, 0.1796, 0.02], ["Ge", "4a", 0, 0, 0], ["Ge", "8e", 0.25, 0.2629, 0.25]], "relaxed_in": "r²SCAN", "starting_structure": "a calculated one from the Alexandria database"}, "values": {"mean_charges_e": {"Ca": 1.41, "Pt": -0.95, "Ge": 0.33}, "charges_of_unlike_sites_e": {"Pt1": -0.91, "Pt2": -1.0, "Ge1": 0.27, "Ge2": 0.36}, "mean_basin_volumes_Å3": {"Ca": 12.6, "Pt": 22.6, "Ge": 15.2}}, "ground_state": {"method": "r²SCAN", "program": "our DFT code", "energy_above_hull_meV_per_atom": 49, "magnetic_order": "none"}, "run_times": {"this_property": ["Our DFT code, r²SCAN single point with Bader charges (18 atoms, 320 k-points): 22 s on 16 vCPUs (AMD EPYC)."]}}